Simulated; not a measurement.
{"series": "Core levels after adsorption of compounds of Hf on hydroxylated monoclinic ZrO₂(-111), with 4.5 bridging OH per nm²", "what_changes": "the ligands", "about": "These values are gathered from the members' own records, and the series may have further members that aren't given here. A pair of members is compared in the methods that have both. The methods disagree on it if two put it in opposite orders, each by more than any stated margin, and it's otherwise too close to tell if one is within that margin. Signs are counted likewise. A percentage is null where the mean size is within the margin. Agreement between methods doesn't show that they're right.", "quantities": [{"quantity": "Hf 4f7/2 binding energy from the clean face's vacuum level, in eV", "methods_and_checks": ["Plane-wave PAW DFT in VASP 6.6.1, as the difference of total energies with and without a core hole, corrected on a surface for the hole's periodic images. Each functional takes the same structure, which r²SCAN+rVV10 in our DFT code relaxed, mostly from a learned potential's proposal. Each element's binding energies are tied to one measured line, so the functionals' agreement on their size shows little, and it's their changes between members that test them. The runs have a frozen core, and on our test molecules r²SCAN's 2p shifts of Al, Si, P and S were on average 6 to 7% larger than all-electron PySCF's, by up to 0.6 eV, and some metals' were off by as large a share or more. A small shift whose initial- and final-state parts nearly cancel can be off by a larger one. A member with unlike atoms of an element gives the sort that its note names. Unless the quantity names an element, that atom can be of another element from one member to the next, as the one that binds comes first. Outside metals each face has its own zero, its vacuum level, so a change of binding energy between faces includes that of their potentials, and spectra wouldn't show it as it stands. Members can differ in their site and coverage, and their own records have the known errors."], "members": [{"member": "HfF4", "note": "4f7/2 of Hf in HfF4, bonded to 4 F, and to 2 O of the surface; its sort is unchecked against measurements", "r²SCAN": 22.1, "HSE06": 22.14, "PBEsol": 21.7}, {"member": "HfCl4", "note": "4f7/2 of Hf in HfCl4, bonded to 4 Cl, and to 2 O of the surface; its sort is unchecked against measurements", "r²SCAN": 21.75, "HSE06": 21.76, "PBEsol": 21.34}, {"member": "HfBr4", "note": "4f7/2 of Hf in HfBr4, bonded to 4 Br, and to 2 O of the surface; its sort is unchecked against measurements", "r²SCAN": 21.58, "HSE06": 21.6, "PBEsol": 21.18}, {"member": "HfI4", "note": "4f7/2 of Hf in HfI4, bonded to 4 I, and to 2 O of the surface; its sort is unchecked against measurements", "r²SCAN": 21.32, "HSE06": 21.36, "PBEsol": 20.97}, {"member": "Hf(OMe)4", "note": "4f7/2 of Hf in Hf(OMe)4, bonded to 4 O, and to 2 O of the surface; its sort is unchecked against measurements", "r²SCAN": 20.93, "HSE06": 20.92, "PBEsol": 20.58}, {"member": "HfCp2Cl2", "note": "4f7/2 of Hf in HfCp2Cl2, bonded to 6 C and 2 Cl, and to 2 O of the surface; its own record has a doubt; its sort is unchecked against measurements", "r²SCAN": 21.24, "HSE06": 21.18, "PBEsol": 20.93}, {"member": "Hf(MeCp)2Me(OMe)", "note": "4f7/2 of Hf in Hf(MeCp)2Me(OMe), bonded to O and 11 C, and to O of the surface; its sort is unchecked against measurements", "r²SCAN": 20.81, "HSE06": 20.7, "PBEsol": 20.54}, {"member": "Hf(NMe2)4", "note": "4f7/2 of Hf in Hf(NMe2)4, bonded to 4 N, and to 2 O of the surface; its sort is unchecked against measurements", "r²SCAN": 20.46, "HSE06": 20.45, "PBEsol": 20.14}, {"member": "HfCp(NMe2)3", "note": "4f7/2 of Hf in HfCp(NMe2)3, bonded to 3 N and 2 C, and to 2 O of the surface; its own record has a doubt; its sort is unchecked against measurements", "r²SCAN": 20.65, "HSE06": 20.67, "PBEsol": 20.34}, {"member": "Hf(NEtMe)4", "note": "4f7/2 of Hf in Hf(NEtMe)4, bonded to 4 N, and to 2 O of the surface; its own record has a doubt; its sort is unchecked against measurements", "r²SCAN": 20.26, "HSE06": 20.27, "PBEsol": 19.95}], "agreement": {"margin": 0.1, "all methods": {"on_each_member's_sign": {"agree": 10, "disagree": 0}, "on_each_pair's_order": {"agree": 42, "disagree": 0, "too_close_to_tell": 3}}, "HSE06 against r²SCAN": {"on_each_member's_sign": {"agree": 10, "disagree": 0}, "on_each_pair's_order": {"agree": 43, "disagree": 0, "too_close_to_tell": 2}, "mean_difference": -0.005, "mean_absolute_difference_as_percent_of_the_mean_size": 0.2, "mean_absolute_difference_in_changes_between_members_as_percent_of_their_mean_size": 7.1}, "PBEsol against r²SCAN": {"on_each_member's_sign": {"agree": 10, "disagree": 0}, "on_each_pair's_order": {"agree": 43, "disagree": 0, "too_close_to_tell": 2}, "mean_difference": -0.343, "mean_absolute_difference_as_percent_of_the_mean_size": 1.6, "mean_absolute_difference_in_changes_between_members_as_percent_of_their_mean_size": 7.8}}}, {"quantity": "shift of the named atom's line from the free molecule's, in eV", "methods_and_checks": ["Plane-wave PAW DFT in VASP 6.6.1, as the difference of total energies with and without a core hole, corrected on a surface for the hole's periodic images. Each functional takes the same structure, which r²SCAN+rVV10 in our DFT code relaxed, mostly from a learned potential's proposal. Each element's binding energies are tied to one measured line, so the functionals' agreement on their size shows little, and it's their changes between members that test them. The runs have a frozen core, and on our test molecules r²SCAN's 2p shifts of Al, Si, P and S were on average 6 to 7% larger than all-electron PySCF's, by up to 0.6 eV, and some metals' were off by as large a share or more. A small shift whose initial- and final-state parts nearly cancel can be off by a larger one. A member with unlike atoms of an element gives the sort that its note names. Unless the quantity names an element, that atom can be of another element from one member to the next, as the one that binds comes first. Outside metals each face has its own zero, its vacuum level, so a change of binding energy between faces includes that of their potentials, and spectra wouldn't show it as it stands. Members can differ in their site and coverage, and their own records have the known errors."], "members": [{"member": "HfF4", "note": "4f7/2 of Hf in HfF4, bonded to 4 F, and to 2 O of the surface; counted from free HfF4's Hf bonded to 4 F; its sort is unchecked against measurements", "r²SCAN": -3.11, "HSE06": -3.13, "PBEsol": -3.16}, {"member": "HfCl4", "note": "4f7/2 of Hf in HfCl4, bonded to 4 Cl, and to 2 O of the surface; counted from free HfCl4's Hf bonded to 4 Cl; its sort is unchecked against measurements", "r²SCAN": -2.52, "HSE06": -2.51, "PBEsol": -2.55}, {"member": "HfBr4", "note": "4f7/2 of Hf in HfBr4, bonded to 4 Br, and to 2 O of the surface; counted from free HfBr4's Hf bonded to 4 Br; its sort is unchecked against measurements", "r²SCAN": -2.3, "HSE06": -2.28, "PBEsol": -2.31}, {"member": "HfI4", "note": "4f7/2 of Hf in HfI4, bonded to 4 I, and to 2 O of the surface; counted from free HfI4's Hf bonded to 4 I; its sort is unchecked against measurements", "r²SCAN": -1.97, "HSE06": -1.97, "PBEsol": -1.99}, {"member": "Hf(OMe)4", "note": "4f7/2 of Hf in Hf(OMe)4, bonded to 4 O, and to 2 O of the surface; counted from free Hf(OMe)4's Hf bonded to 4 O; its sort is unchecked against measurements", "r²SCAN": -0.6, "HSE06": -0.62, "PBEsol": -0.62}, {"member": "HfCp2Cl2", "note": "4f7/2 of Hf in HfCp2Cl2, bonded to 6 C and 2 Cl, and to 2 O of the surface; counted from free HfCp2Cl2's Hf bonded to 2 Cl and 10 C; its own record has a doubt; its sort is unchecked against measurements", "r²SCAN": -0.97, "HSE06": -0.9, "PBEsol": -1.02}, {"member": "Hf(MeCp)2Me(OMe)", "note": "4f7/2 of Hf in Hf(MeCp)2Me(OMe), bonded to O and 11 C, and to O of the surface; counted from free Hf(MeCp)2Me(OMe)'s Hf bonded to O and 11 C; its sort is unchecked against measurements", "r²SCAN": -0.02, "HSE06": 0.02, "PBEsol": -0.07}, {"member": "Hf(NMe2)4", "note": "4f7/2 of Hf in Hf(NMe2)4, bonded to 4 N, and to 2 O of the surface; counted from free Hf(NMe2)4's Hf bonded to 4 N; its sort is unchecked against measurements", "r²SCAN": 0.26, "HSE06": 0.26, "PBEsol": 0.22}, {"member": "HfCp(NMe2)3", "note": "4f7/2 of Hf in HfCp(NMe2)3, bonded to 3 N and 2 C, and to 2 O of the surface; counted from free HfCp(NMe2)3's Hf bonded to 3 N and 5 C; its own record has a doubt; its sort is unchecked against measurements", "r²SCAN": 0.21, "HSE06": 0.29, "PBEsol": 0.17}, {"member": "Hf(NEtMe)4", "note": "4f7/2 of Hf in Hf(NEtMe)4, bonded to 4 N, and to 2 O of the surface; counted from free Hf(NEtMe)4's Hf bonded to 4 N; its own record has a doubt; its sort is unchecked against measurements", "r²SCAN": 0.13, "HSE06": 0.14, "PBEsol": 0.09}], "agreement": {"margin": 0.1, "all methods": {"on_each_member's_sign": {"agree": 8, "disagree": 0, "too_close_to_tell": 2}, "on_each_pair's_order": {"agree": 43, "disagree": 0, "too_close_to_tell": 2}}, "HSE06 against r²SCAN": {"on_each_member's_sign": {"agree": 9, "disagree": 0, "too_close_to_tell": 1}, "on_each_pair's_order": {"agree": 43, "disagree": 0, "too_close_to_tell": 2}, "mean_difference": 0.019, "mean_absolute_difference_as_percent_of_the_mean_size": 2.2, "mean_absolute_difference_in_changes_between_members_as_percent_of_their_mean_size": 2.6}, "PBEsol against r²SCAN": {"on_each_member's_sign": {"agree": 8, "disagree": 0, "too_close_to_tell": 2}, "on_each_pair's_order": {"agree": 43, "disagree": 0, "too_close_to_tell": 2}, "mean_difference": -0.035, "mean_absolute_difference_as_percent_of_the_mean_size": 2.9, "mean_absolute_difference_in_changes_between_members_as_percent_of_their_mean_size": 1.1}}}, {"quantity": "shift from the substrate's own line, of a surface atom that the species has changed, in eV", "methods_and_checks": ["Plane-wave PAW DFT in VASP 6.6.1, as the difference of total energies with and without a core hole, corrected on a surface for the hole's periodic images. Each functional takes the same structure, which r²SCAN+rVV10 in our DFT code relaxed, mostly from a learned potential's proposal. Each element's binding energies are tied to one measured line, so the functionals' agreement on their size shows little, and it's their changes between members that test them. The runs have a frozen core, and on our test molecules r²SCAN's 2p shifts of Al, Si, P and S were on average 6 to 7% larger than all-electron PySCF's, by up to 0.6 eV, and some metals' were off by as large a share or more. A small shift whose initial- and final-state parts nearly cancel can be off by a larger one. A member with unlike atoms of an element gives the sort that its note names. Unless the quantity names an element, that atom can be of another element from one member to the next, as the one that binds comes first. Outside metals each face has its own zero, its vacuum level, so a change of binding energy between faces includes that of their potentials, and spectra wouldn't show it as it stands. Members can differ in their site and coverage, and their own records have the known errors."], "members": [{"member": "HfF4", "note": "3d5/2 of surface Zr bonded to 6 O, and to F of the species; its sort is unchecked against measurements", "r²SCAN": 0.09, "HSE06": 0.1, "PBEsol": 0.1}, {"member": "HfCl4", "note": "3d5/2 of surface Zr bonded to 6 O, and to Cl of the species; its sort is unchecked against measurements", "r²SCAN": 0.13, "HSE06": 0.14, "PBEsol": 0.12}, {"member": "HfBr4", "note": "3d5/2 of surface Zr bonded to 6 O, and to Br of the species; its sort is unchecked against measurements", "r²SCAN": 0.11, "HSE06": 0.12, "PBEsol": 0.1}, {"member": "HfI4", "note": "3d5/2 of surface Zr bonded to 6 O, and to I of the species; its sort is unchecked against measurements", "r²SCAN": 0.07, "HSE06": 0.09, "PBEsol": 0.07}, {"member": "Hf(OMe)4", "note": "3d5/2 of surface Zr bonded to 6 O, and to O of the species; its sort is unchecked against measurements", "r²SCAN": 0.0, "HSE06": 0.01, "PBEsol": 0.0}, {"member": "HfCp2Cl2", "note": "3d5/2 of surface Zr bonded to 6 O, and to Cl of the species; its own record has a doubt; its sort is unchecked against measurements", "r²SCAN": 0.09, "HSE06": 0.1, "PBEsol": 0.09}, {"member": "Hf(MeCp)2Me(OMe)", "note": "3d5/2 of surface Zr bonded to 6 O, and to O of the species; its sort is unchecked against measurements", "r²SCAN": 0.34, "HSE06": 0.37, "PBEsol": 0.31}, {"member": "Hf(NMe2)4", "note": "3d5/2 of surface Zr bonded to 6 O, and to N of the species; the mean of 1 at -0.08 and 1 at 0.23 in r²SCAN; its sort is unchecked against measurements", "r²SCAN": 0.07, "HSE06": 0.1, "PBEsol": 0.06}, {"member": "HfCp(NMe2)3", "note": "3d5/2 of surface Zr bonded to 6 O, and to N of the species; its own record has a doubt; its sort is unchecked against measurements. Its energy was slow to settle, probably as electrons drifted into a level that the hole pulls down, so every functional's value may include some or all of that transfer.", "HSE06": 0.0}, {"member": "Hf(NEtMe)4", "note": "3d5/2 of surface Zr bonded to 6 O, and to N of the species; its own record has a doubt; its sort is unchecked against measurements", "r²SCAN": -0.02, "HSE06": 0.02, "PBEsol": -0.02}]}, {"quantity": "Cl 2p3/2 binding energy from the clean face's vacuum level, in eV", "methods_and_checks": ["Plane-wave PAW DFT in VASP 6.6.1, as the difference of total energies with and without a core hole, corrected on a surface for the hole's periodic images. Each functional takes the same structure, which r²SCAN+rVV10 in our DFT code relaxed, mostly from a learned potential's proposal. Each element's binding energies are tied to one measured line, so the functionals' agreement on their size shows little, and it's their changes between members that test them. The runs have a frozen core, and on our test molecules r²SCAN's 2p shifts of Al, Si, P and S were on average 6 to 7% larger than all-electron PySCF's, by up to 0.6 eV, and some metals' were off by as large a share or more. A small shift whose initial- and final-state parts nearly cancel can be off by a larger one. A member with unlike atoms of an element gives the sort that its note names. Unless the quantity names an element, that atom can be of another element from one member to the next, as the one that binds comes first. Outside metals each face has its own zero, its vacuum level, so a change of binding energy between faces includes that of their potentials, and spectra wouldn't show it as it stands. Members can differ in their site and coverage, and their own records have the known errors."], "members": [{"member": "HfCl4", "note": "2p3/2 of Cl in HfCl4, bonded to Hf, and to Zr of the surface; its sort is unchecked against measurements", "r²SCAN": 203.54, "HSE06": 203.56, "PBEsol": 203.56}, {"member": "HfCp2Cl2", "note": "2p3/2 of Cl in HfCp2Cl2, bonded to Hf, and to Zr of the surface; its own record has a doubt; its sort is unchecked against measurements", "r²SCAN": 203.45, "HSE06": 203.46, "PBEsol": 203.49}], "agreement": {"margin": 0.1, "all methods": {"on_each_member's_sign": {"agree": 2, "disagree": 0}, "on_each_pair's_order": {"agree": 0, "disagree": 0, "too_close_to_tell": 1}}, "HSE06 against r²SCAN": {"on_each_member's_sign": {"agree": 2, "disagree": 0}, "on_each_pair's_order": {"agree": 0, "disagree": 0, "too_close_to_tell": 1}, "mean_difference": 0.015, "mean_absolute_difference_as_percent_of_the_mean_size": 0.0, "mean_absolute_difference_in_changes_between_members_as_percent_of_their_mean_size": null}, "PBEsol against r²SCAN": {"on_each_member's_sign": {"agree": 2, "disagree": 0}, "on_each_pair's_order": {"agree": 0, "disagree": 0, "too_close_to_tell": 1}, "mean_difference": 0.03, "mean_absolute_difference_as_percent_of_the_mean_size": 0.0, "mean_absolute_difference_in_changes_between_members_as_percent_of_their_mean_size": null}}}, {"quantity": "O 1s binding energy from the clean face's vacuum level, in eV", "methods_and_checks": ["Plane-wave PAW DFT in VASP 6.6.1, as the difference of total energies with and without a core hole, corrected on a surface for the hole's periodic images. Each functional takes the same structure, which r²SCAN+rVV10 in our DFT code relaxed, mostly from a learned potential's proposal. Each element's binding energies are tied to one measured line, so the functionals' agreement on their size shows little, and it's their changes between members that test them. The runs have a frozen core, and on our test molecules r²SCAN's 2p shifts of Al, Si, P and S were on average 6 to 7% larger than all-electron PySCF's, by up to 0.6 eV, and some metals' were off by as large a share or more. A small shift whose initial- and final-state parts nearly cancel can be off by a larger one. A member with unlike atoms of an element gives the sort that its note names. Unless the quantity names an element, that atom can be of another element from one member to the next, as the one that binds comes first. Outside metals each face has its own zero, its vacuum level, so a change of binding energy between faces includes that of their potentials, and spectra wouldn't show it as it stands. Members can differ in their site and coverage, and their own records have the known errors."], "members": [{"member": "Hf(OMe)4", "note": "1s of O in Hf(OMe)4, bonded to C and Hf, and to Zr of the surface; its sort is unchecked against measurements", "r²SCAN": 536.23, "HSE06": 536.21, "PBEsol": 536.34}, {"member": "Hf(MeCp)2Me(OMe)", "note": "1s of O in Hf(MeCp)2Me(OMe), bonded to C and Hf, and to Zr of the surface; its sort is unchecked against measurements", "r²SCAN": 535.78, "HSE06": 535.75, "PBEsol": 535.9}], "agreement": {"margin": 0.1, "all methods": {"on_each_member's_sign": {"agree": 2, "disagree": 0}, "on_each_pair's_order": {"agree": 1, "disagree": 0}}, "HSE06 against r²SCAN": {"on_each_member's_sign": {"agree": 2, "disagree": 0}, "on_each_pair's_order": {"agree": 1, "disagree": 0}, "mean_difference": -0.025, "mean_absolute_difference_as_percent_of_the_mean_size": 0.0, "mean_absolute_difference_in_changes_between_members_as_percent_of_their_mean_size": 2.2}, "PBEsol against r²SCAN": {"on_each_member's_sign": {"agree": 2, "disagree": 0}, "on_each_pair's_order": {"agree": 1, "disagree": 0}, "mean_difference": 0.115, "mean_absolute_difference_as_percent_of_the_mean_size": 0.0, "mean_absolute_difference_in_changes_between_members_as_percent_of_their_mean_size": 2.2}}}, {"quantity": "C 1s binding energy from the clean face's vacuum level, in eV", "methods_and_checks": ["Plane-wave PAW DFT in VASP 6.6.1, as the difference of total energies with and without a core hole, corrected on a surface for the hole's periodic images. Each functional takes the same structure, which r²SCAN+rVV10 in our DFT code relaxed, mostly from a learned potential's proposal. Each element's binding energies are tied to one measured line, so the functionals' agreement on their size shows little, and it's their changes between members that test them. The runs have a frozen core, and on our test molecules r²SCAN's 2p shifts of Al, Si, P and S were on average 6 to 7% larger than all-electron PySCF's, by up to 0.6 eV, and some metals' were off by as large a share or more. A small shift whose initial- and final-state parts nearly cancel can be off by a larger one. A member with unlike atoms of an element gives the sort that its note names. Unless the quantity names an element, that atom can be of another element from one member to the next, as the one that binds comes first. Outside metals each face has its own zero, its vacuum level, so a change of binding energy between faces includes that of their potentials, and spectra wouldn't show it as it stands. Members can differ in their site and coverage, and their own records have the known errors."], "members": [{"member": "Hf(OMe)4", "note": "1s of C in Hf(OMe)4, bonded to 3 H and O; its sort is unchecked against measurements", "r²SCAN": 291.28, "HSE06": 291.29, "PBEsol": 291.24}, {"member": "HfCp2Cl2", "note": "1s of C in HfCp2Cl2, bonded to H, 2 C and Hf; the mean of 1 at 288.12 and 5 at 289.22 in r²SCAN; its own record has a doubt; its sort is unchecked against measurements", "r²SCAN": 289.03, "HSE06": 289.11, "PBEsol": 289.11}, {"member": "Hf(MeCp)2Me(OMe)", "note": "1s of C in Hf(MeCp)2Me(OMe), bonded to 3 H and Hf; its sort is unchecked against measurements", "r²SCAN": 287.64, "HSE06": 287.68, "PBEsol": 287.74}, {"member": "Hf(NMe2)4", "note": "1s of C in Hf(NMe2)4, bonded to 3 H and N; its sort is unchecked against measurements", "r²SCAN": 289.85, "HSE06": 289.87, "PBEsol": 289.82}, {"member": "HfCp(NMe2)3", "note": "1s of C in HfCp(NMe2)3, bonded to 3 H and N; its own record has a doubt; its sort is unchecked against measurements", "r²SCAN": 289.63, "HSE06": 289.65, "PBEsol": 289.59}, {"member": "Hf(NEtMe)4", "note": "1s of C in Hf(NEtMe)4, bonded to 3 H and N; its own record has a doubt; its sort is unchecked against measurements", "r²SCAN": 289.58, "HSE06": 289.6, "PBEsol": 289.56}], "agreement": {"margin": 0.1, "all methods": {"on_each_member's_sign": {"agree": 6, "disagree": 0}, "on_each_pair's_order": {"agree": 14, "disagree": 0, "too_close_to_tell": 1}}, "HSE06 against r²SCAN": {"on_each_member's_sign": {"agree": 6, "disagree": 0}, "on_each_pair's_order": {"agree": 14, "disagree": 0, "too_close_to_tell": 1}, "mean_difference": 0.0317, "mean_absolute_difference_as_percent_of_the_mean_size": 0.0, "mean_absolute_difference_in_changes_between_members_as_percent_of_their_mean_size": 2.0}, "PBEsol against r²SCAN": {"on_each_member's_sign": {"agree": 6, "disagree": 0}, "on_each_pair's_order": {"agree": 14, "disagree": 0, "too_close_to_tell": 1}, "mean_difference": 0.00833, "mean_absolute_difference_as_percent_of_the_mean_size": 0.0, "mean_absolute_difference_in_changes_between_members_as_percent_of_their_mean_size": 5.2}}}, {"quantity": "N 1s binding energy from the clean face's vacuum level, in eV", "methods_and_checks": ["Plane-wave PAW DFT in VASP 6.6.1, as the difference of total energies with and without a core hole, corrected on a surface for the hole's periodic images. Each functional takes the same structure, which r²SCAN+rVV10 in our DFT code relaxed, mostly from a learned potential's proposal. Each element's binding energies are tied to one measured line, so the functionals' agreement on their size shows little, and it's their changes between members that test them. The runs have a frozen core, and on our test molecules r²SCAN's 2p shifts of Al, Si, P and S were on average 6 to 7% larger than all-electron PySCF's, by up to 0.6 eV, and some metals' were off by as large a share or more. A small shift whose initial- and final-state parts nearly cancel can be off by a larger one. A member with unlike atoms of an element gives the sort that its note names. Unless the quantity names an element, that atom can be of another element from one member to the next, as the one that binds comes first. Outside metals each face has its own zero, its vacuum level, so a change of binding energy between faces includes that of their potentials, and spectra wouldn't show it as it stands. Members can differ in their site and coverage, and their own records have the known errors."], "members": [{"member": "Hf(NMe2)4", "note": "1s of N in Hf(NMe2)4, bonded to 2 C and Hf, and to Zr of the surface; its sort is unchecked against measurements", "r²SCAN": 402.41, "HSE06": 402.48, "PBEsol": 402.6}, {"member": "HfCp(NMe2)3", "note": "1s of N in HfCp(NMe2)3, bonded to 2 C and Hf, and to Zr of the surface; its own record has a doubt; its sort is unchecked against measurements", "r²SCAN": 402.51, "HSE06": 402.59, "PBEsol": 402.69}, {"member": "Hf(NEtMe)4", "note": "1s of N in Hf(NEtMe)4, bonded to 2 C and Hf, and to Zr of the surface; its own record has a doubt; its sort is unchecked against measurements", "r²SCAN": 402.15, "HSE06": 402.23, "PBEsol": 402.34}], "agreement": {"margin": 0.1, "all methods": {"on_each_member's_sign": {"agree": 3, "disagree": 0}, "on_each_pair's_order": {"agree": 2, "disagree": 0, "too_close_to_tell": 1}}, "HSE06 against r²SCAN": {"on_each_member's_sign": {"agree": 3, "disagree": 0}, "on_each_pair's_order": {"agree": 2, "disagree": 0, "too_close_to_tell": 1}, "mean_difference": 0.0767, "mean_absolute_difference_as_percent_of_the_mean_size": 0.0, "mean_absolute_difference_in_changes_between_members_as_percent_of_their_mean_size": 2.8}, "PBEsol against r²SCAN": {"on_each_member's_sign": {"agree": 3, "disagree": 0}, "on_each_pair's_order": {"agree": 2, "disagree": 0, "too_close_to_tell": 1}, "mean_difference": 0.187, "mean_absolute_difference_as_percent_of_the_mean_size": 0.0, "mean_absolute_difference_in_changes_between_members_as_percent_of_their_mean_size": 2.8}}}]}